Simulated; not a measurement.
{"formula": "Sr3Zn3Si2", "space_group": "Cmcm", "property": "Bader charges", "method": {"name": "r²SCAN, with Bader's analysis of the density", "program": "our DFT code", "known_error": "In our tests on over 100 crystals, our DFT code's and VASP's mean charges of an element differed by 0.01 e in the median, and by about 0.3 e at most, in perchlorates, where our DFT code's match a calculation with all the electrons."}, "notes": ["Sites are numbered by element in the order of the structure's list, and are given only where an element's atoms differ by 0.05 e or more.", "A Bader charge is not an oxidation state: in a salt it's usually smaller, and in an alloy it also counts how the atoms share the space.", "Our own script averages the atoms' charges, and gives any maximum of the density on a bond between two like atoms of a non-metal or metalloid to those atoms.", "Electrons between the atoms, as in an electride, count as an atom's unless the density has a maximum there."], "values": {"mean_charges_e": {"Sr": 1.35, "Zn": -0.53, "Si": -1.24}, "charges_of_unlike_sites_e": {"Zn1": -0.8, "Zn2": -0.39}, "mean_basin_volumes_Å3": {"Sr": 21.1, "Zn": 26.6, "Si": 31.4}}, "structure": {"cell": {"a": 4.263, "b": 11.81, "c": 16.341}, "sites": [["Sr", "4c", 0, 0.0506, 0.25], ["Sr", "8f", 0, 0.349, 0.0901], ["Zn", "4c", 0, 0.7594, 0.25], ["Zn", "8f", 0, 0.0718, 0.0582], ["Si", "8f", 0, 0.3608, 0.6148]], "relaxed_in": "r²SCAN", "starting_structure": "a calculated one from the Alexandria database"}, "ground_state": {"method": "r²SCAN", "program": "our DFT code", "energy_above_hull_meV_per_atom": 56, "magnetic_order": "none"}, "run_times": {"this_property": ["Our DFT code, r²SCAN single point with Bader charges (16 atoms, 216 k-points): 21 s on 16 vCPUs (AMD EPYC)."]}}